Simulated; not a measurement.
{"formula": "Sc4NiRu2Sn", "space_group": "R-3m", "property": "Bader charges", "method": {"name": "r²SCAN, with Bader's analysis of the density", "program": "our DFT code", "known_error": "In our tests on over 100 crystals, our DFT code's and VASP's mean charges of an element differed by 0.01 e in the median, and by about 0.3 e at most, in perchlorates, where our DFT code's match a calculation with all the electrons."}, "notes": ["A Bader charge is not an oxidation state: in a salt it's usually smaller, and in an alloy it also counts how the atoms share the space.", "Our own script averages the atoms' charges, and gives any maximum of the density on a bond between two like atoms of a non-metal or metalloid to those atoms.", "Electrons between the atoms, as in an electride, count as an atom's unless the density has a maximum there.", "The values leave out spin–orbit coupling."], "caution": "The crystal's structure or ground state is in some doubt; see the notes after the results.", "structure": {"cell": {"a": 4.621, "c": 22.778}, "sites": [["Sc", "6c", 0, 0, 0.1167], ["Sc", "6c", 0, 0, 0.3692], ["Ni", "3a", 0, 0, 0], ["Ru", "6c", 0, 0, 0.2494], ["Sn", "3b", 0, 0, 0.5]], "relaxed_in": "r²SCAN", "starting_structure": "a calculated one from the Alexandria database"}, "values": {"mean_charges_e": {"Sc": 1.49, "Ni": -1.22, "Ru": -1.8, "Sn": -1.14}, "mean_basin_volumes_Å3": {"Sc": 10.7, "Ni": 19.5, "Ru": 25.9, "Sn": 26.2}}, "ground_state": {"method": "r²SCAN", "program": "our DFT code", "energy_above_hull_meV_per_atom": 67, "magnetic_order": "ferromagnetic", "kind_of_order_is_decided_in_this_method": false}, "notes_on_the_results": {"notes": ["The remaining notes are on the crystal's structure and ground state.", "The magnetic order is undecided, since the lowest states are too close to rank with confidence. DFT often gives a metal weak moments that the real one lacks, so this one's may not be real."]}, "run_times": {"this_property": ["Our DFT code, r²SCAN single point with Bader charges (8 atoms, 784 k-points, spin-polarised): 25 s on 16 vCPUs (AMD EPYC)."]}}